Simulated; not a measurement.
{"material": "amorphous Ge₂₅Sn₁₂Te₆₃", "nominal_atomic_percent": {"Ge": 25.0, "Sn": 12.0, "Te": 63.0}, "how_its_cells_were_made": "A learned potential (a NEP) cooled 6 melts of about 100 atoms (starting temperature 1200 K) at 0.7 to 2.1 K/ps, under 0.3 GPa, and another, PET-MAD, annealed them. VASP, in r²SCAN+rVV10 without spin, then relaxed each glass's atoms and volume at 0 K. The melts were cooled under a load, which was chosen to bring six trial glasses near their measured densities. So fast a quench leaves more disorder than a real glass has, and the composition may really crystallise or unmix.", "cell": "Number 6 of 6. One cell's values scatter about the glass's.", "atoms_in_the_cell": {"Ge": 25, "Sn": 12, "Te": 63}, "structure": {"method": "A learned potential's quench, last relaxed in r²SCAN+rVV10 by our DFT code.", "cubic_cell_side_angstrom": 14.971, "positions_angstrom": {"Ge": [[8.19, 11.78, 10.55], [2.86, 3.11, 5.28], [1.1, 1.32, 14.68], [4.72, 9.37, 14.68], [9.34, 9.15, 2.97], [7.26, 0.14, 4.83], [1.92, 5.91, 3.3], [14.33, 11.23, 7.83], [0.95, 8.03, 8.37], [7.68, 11.31, 14.4], [10.87, 5.09, 3.46], [10.89, 12.07, 4.55], [8.61, 7.97, 9.21], [8.35, 2.24, 5.7], [11.03, 2.82, 13.32], [7.18, 3.18, 13.49], [12.34, 2.78, 5.8], [14.75, 10.32, 11.9], [4.02, 2.61, 1.63], [5.97, 13.03, 7.86], [13.05, 1.58, 3.67], [3.2, 4.74, 13.56], [1.23, 8.62, 0.85], [14.15, 13.47, 4.59], [12.55, 7.79, 10.59]], "Sn": [[5.92, 0.9, 10.69], [13.45, 13.79, 13.37], [3.2, 8.98, 12.28], [9.41, 1.78, 1.83], [4.79, 8.75, 8.91], [4.09, 2.32, 7.56], [6.71, 11.99, 3.09], [9.76, 14.67, 12.04], [0.62, 9.65, 4.27], [9.72, 5.88, 11.87], [7.47, 9.77, 6.12], [0.6, 11.38, 0.86]], "Te": [[10.48, 7.11, 1.8], [2.84, 11.9, 3.22], [3.26, 7.94, 4.83], [1.34, 12.33, 5.82], [8.42, 12.89, 5.77], [7.12, 4.02, 10.98], [2.0, 10.15, 9.43], [12.02, 5.44, 5.73], [3.02, 6.73, 7.35], [14.81, 14.41, 1.04], [9.27, 10.46, 8.53], [6.78, 8.91, 3.45], [12.42, 12.87, 6.66], [13.24, 10.87, 14.14], [10.89, 14.97, 3.52], [14.4, 2.13, 7.38], [9.3, 4.37, 14.61], [3.09, 4.34, 9.73], [6.92, 0.15, 2.24], [0.63, 12.95, 11.54], [6.83, 3.11, 7.67], [1.63, 3.74, 0.75], [11.94, 7.43, 13.08], [4.94, 11.89, 0.69], [7.68, 8.03, 11.66], [4.66, 4.17, 3.75], [9.93, 2.51, 10.98], [2.39, 0.47, 8.82], [12.36, 13.88, 10.42], [10.85, 6.6, 8.95], [1.54, 1.24, 4.01], [9.35, 11.56, 1.65], [3.37, 0.3, 14.01], [9.86, 11.51, 12.54], [4.18, 13.46, 9.97], [8.4, 4.06, 3.74], [5.81, 11.16, 11.24], [7.24, 8.64, 14.81], [4.91, 14.73, 5.99], [8.28, 14.19, 9.5], [7.1, 0.54, 13.47], [10.49, 9.35, 5.29], [2.46, 11.76, 13.33], [12.37, 3.59, 1.98], [3.39, 2.4, 12.04], [0.91, 7.59, 13.46], [14.74, 6.4, 10.05], [4.83, 10.79, 6.75], [12.6, 10.4, 10.07], [14.62, 7.3, 2.49], [3.27, 14.62, 2.54], [0.68, 4.57, 5.29], [7.08, 7.11, 7.26], [14.04, 8.77, 6.63], [10.36, 1.89, 7.32], [13.35, 4.04, 13.03], [12.72, 1.6, 9.54], [5.52, 4.46, 0.13], [11.22, 0.51, 14.59], [5.06, 6.05, 10.93], [13.37, 11.31, 3.01], [14.72, 1.7, 12.43], [3.68, 7.81, 1.57]]}}, "density": {"method": "The volume that VASP's r²SCAN+rVV10 gave after the learned potential's quench.", "known_error": "It was about 4% under the measured density in 32 chalcogenide glasses and films.", "g_per_cm3": 5.58}, "thermal_conductivity": {"method": "Calculated by the harmonic theory of Allen and Feldman, in r²SCAN+rVV10 without spin, by our plane-wave PAW DFT code. That relaxed the cell's atoms again at its volume, to 0.003 eV/Å, and found its force constants by perturbation theory, at 300 eV and Γ. They were interpolated to 4×4×4 wavevectors. The long-ranged forces of the Born charges are left out in this cell, where the filled and empty levels at that k-point, which may be a defect's, lie within 0.5 eV, and the levels there are smeared by 0.05 eV. A mode's diffusivity sums its couplings to the others by the heat flux, and we gave that sum's delta function a Gaussian's standard deviation of 0.29 meV, which is four spacings of the lower half of the modes. The modes have Bose–Einstein statistics, and the structure is frozen at every temperature. Anharmonicity, the long free paths of sound waves, any electrons' heat and a film's interfaces are left out.", "known_error": "It usually reads low, and it failed its check on changes. For about 35 chalcogenide glasses and films at room temperature, it gave a median of about 0.75 of the measured value, and 0.6 to 1.15 for eight in ten. Most bulk selenides read about 0.7, as did Ge₂Sb₂Te₅, the best-measured film, while one laboratory's films and two Te-rich glasses mostly read high. It followed the changes among bulk Ge–Ga–Se glasses, but among like tellurides it did worse than assuming none. Other temperatures are unchecked, and many such glasses soften or crystallise below 600 K.", "at_300_k_w_per_m_k": 0.136, "along_x_y_and_z_at_300_k_w_per_m_k": [0.139, 0.121, 0.149], "by_temperature_w_per_m_k": {"100 K": 0.129, "150 K": 0.133, "200 K": 0.135, "250 K": 0.136, "300 K": 0.136, "400 K": 0.137, "500 K": 0.137, "600 K": 0.137}}, "notes_on_the_results": {"remarks": ["2 of the 6 melts showed Bragg peaks at first, and ended amorphous only when cooled again, faster."]}, "run_times": ["r²SCAN+rVV10 relaxation, perturbation theory and Allen–Feldman sums in our DFT code (100 atoms): 1,880 s on 16 vCPUs (AMD EPYC)."]}